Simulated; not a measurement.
{"defect": "interstitial O", "stack": "monoclinic HfO₂(010) between Mo(110) electrodes with 5.6 more O per nm²", "series": ["Interstitial O, in a stack of monoclinic HfO₂(010) between Mo(110) electrodes with 5.6 more O per nm², by its depth"], "model": "The clean cell has 255 atoms and an area of 107 Å², with sides of 10.6 and 10.2 Å. It repeats the electrode and the oxide with no vacuum, so it's a shorted capacitor with two interfaces, whose outer planes of metal are 21.5 Å apart. The electrode is 5 atomic planes of bcc Mo(110). It's strained by +2.5% and −1.0% in the plane, to fit the oxide, which has r²SCAN's lattice. The oxide has 6 O atoms beyond its formula for each interface. From interface 1 to 2, its planes of 8 cations have 14, 16, 16, 16, 16, 16, 16 and 14 O atoms before, between and after them. The learned potential PET-MAD annealed its faces from 2200 K, with springs that kept the electrode whole and the layers from mixing. r²SCAN took the lowest of 3 such stacks, tried 14 local disturbances on it (none of the last round lowered it by over 0.06 eV), and relaxed its atoms and period. It is one model, and a real interface has many structures.", "method": "Plane-wave PAW DFT, with waves that fade out about a cutoff of 510 eV and end at 561, a shifted 2×2×1 k-mesh and 0.2 eV of Gaussian smearing, extrapolated to none. The meta-GGA r²SCAN and the screened hybrid HSE06 each relaxed all the atoms, and the meta-GGA LAK is a single point on r²SCAN's structures. Each functional's last run had a search for lower electronic states, and a free spin unless a note says otherwise. A hybrid gives the oxide the widest gap of these, and is the least suited to the metal. The learned potential PET-MAD relaxed 28 starts at this site. r²SCAN relaxed 3 of the resulting forms, and then the lowest with its ions moved as for a higher and a lower charge. HSE06 began from r²SCAN's lowest, from any near rival of another charge, and with those moves if a level lay near the Fermi level. Before r²SCAN's lowest form was chosen, another learned potential relaxed 64 distortions of the best so far, which gave no new form to try. The lattice is the clean stack's. Every formation energy includes r²SCAN's step to a 4×4×1 mesh, which is +0.01 eV. The oxide's band edges are its bulk's in the same functional, lined up by the potential at its inner atoms. The cell is neutral, so any charge on the defect comes from the electrodes, whose Fermi level sets it. Every value is for this cell's 9.4 × 10¹³ defects per cm², with no correction to a lone defect. Inside the oxide that density favours smaller charges, lowers a positive defect's levels and raises a negative one's. No value has vibrations or temperature.", "known_errors": "Against 10 measured barriers for electrons, in stacks with stoichiometric interfaces, HSE06 was 1.34 eV off on average (42% of their size), mostly too low. That failed our check, as it did no better between like cases than predicting no change. Against 8 measured barriers for electrons, in stacks with oxidised interfaces, HSE06 was 0.80 eV off on average (25% of their size), mostly too low. That failed our check, as it did no better between like cases than predicting no change. A defect's shift of the barrier had the measured sign in 9 of 9 cases in HSE06, as a median over sites, though 7 of those medians were under 0.1 eV. No formation energy or size of a shift was checked. Where this model's barriers differ from a real gate's, a defect inside the oxide can take another charge there, and its energy differs by about its charge times that. In r²SCAN, doubling the cell's area (at one k-point) lowered the formation energies of charged defects inside the oxide by 0.07 to 0.21 eV in HfO₂ (four cases, averaging 3.5% of their mean size) and by 0.4 to 0.5 eV in SiO₂ (three, 23%). It moved two in amorphous Al₂O₃ by −0.1 and +0.7 eV, the second of which had rebuilt the small cell's glass, and two at an interface by up to 0.06 eV. A harder search, from other random starts, agreed within 0.02 eV in 22 of 23 sampled cases, and lowered one O vacancy in a glass by 1.4 eV (23%). Both used only PET-MAD. Further starts from another learned potential lowered 5 of 50 cases by over 0.1 eV, by a median of 0.4 eV (19%) and up to 4.8, and the method says whether this case had those. No search annealed, so a lower form can still be missed, above all in a glass.", "notes": ["Only places within 3 to 4 Å of one void were tried."], "conventions": "A formation energy exchanges atoms with O₂ molecules. Edges and peaks count from the Fermi level, and the near atoms' places from the defect, with z rising through the oxide from interface 1 to 2. The barrier runs from the Fermi level to the oxide's conduction edge, and HSE06's is for its own relaxed stack. The bands' shift fades towards a far electrode because the two are shorted. The barrier's shift follows that of the bands back to the nearer interface, and a positive one raises the electrode's effective work function. A peak is one in the density of Kohn–Sham states on the oxide's atoms near the defect, between −5 and +2.8 eV, and isn't a charge transition level. An orbital of both spins that lay wholly on those atoms would count as two states.", "formation_energy_eV": {"HSE06": -3.7, "LAK": -3.81, "r²SCAN": -3.9}, "electron_barrier_of_the_clean_interface_eV": {"HSE06": 1.67, "LAK": 1.47, "r²SCAN": 1.32}, "shift_of_that_barrier_eV": {"HSE06": 0.06, "LAK": 0.03, "r²SCAN": 0.03}, "agreement_of_the_functionals": {"formation_energy": "the same sign in all, with a spread of 0.20 eV, or 5% of its mean size", "shift_of_the_barrier": "the same sign in all, with a spread of 0.03 eV"}, "relaxed_structure": {"HSE06": {"bonds_angstrom": {"O256": {"Hf108": 2.08, "Hf84": 2.1, "Hf88": 2.1}}, "new_bonds_between_host_atoms_angstrom": {"Mo64–O92": 2.06, "Mo65–O79": 2.29, "Mo71–O92": 1.96}, "broken_bonds_angstrom": {"Mo67–O81": 3.08, "Hf88–O92": 4.01, "O92–Hf108": 4.64}, "largest_move_of_a_host_atom_angstrom": {"within 5 Å": 2.92, "beyond": 0.23}, "near_atoms_angstrom": {"O256": [0.0, 0.0, 0.0], "Hf108": [0.9, -1.0, 1.58], "Hf84": [0.03, 1.83, -1.02], "Hf88": [-1.67, -1.08, -0.69], "O102": [-0.46, -2.41, 0.58], "O80": [-1.43, 0.52, -2.05], "O105": [2.58, 0.04, 0.88], "O104": [-2.65, -0.01, 0.8], "O116": [0.9, 0.7, 2.68], "O100": [-1.4, 2.55, 0.52], "O97": [1.28, 2.63, 0.47], "O92": [1.11, 1.16, -2.52], "O99": [2.17, -2.39, 0.54], "O244": [-0.56, -2.7, -1.93], "O77": [2.18, -1.96, -2.05], "Hf86": [0.99, -3.33, -0.85], "O120": [-0.35, -1.93, 3.07]}}, "r²SCAN": {"bonds_angstrom": {"O256": {"Hf108": 2.07, "Hf88": 2.11, "Hf84": 2.11}}, "new_bonds_between_host_atoms_angstrom": {"Mo64–O92": 2.08, "Mo65–O79": 2.32, "Mo71–O92": 1.98}, "broken_bonds_angstrom": {"Mo67–O81": 3.08, "Hf88–O92": 4.01, "O92–Hf108": 4.58}, "largest_move_of_a_host_atom_angstrom": {"within 5 Å": 2.87, "beyond": 0.24}}}, "other_minima_without_the_electronic_search": {"HSE06": [{"eV_higher": 0.42, "bonded_to": "three Hf"}], "r²SCAN": [{"eV_higher": 0.26, "bonded_to": "three Hf"}]}, "electrons": {"HSE06": {"oxide_edges_nearest_the_defect_in_the_clean_stack_eV": {"valence": -4.02, "conduction": 1.66}, "those_edges_as_the_layer_of_defects_shifts_them_eV": {"valence": -3.96, "conduction": 1.72}, "peaks_that_it_adds_in_that_gap": "none found", "bader_electrons_gained_by_the_electrode": -1.0, "bader_charges": {"O256": -1.37, "Hf108": 2.77, "Hf84": 2.75, "Hf88": 2.76}, "their_changes_from_the_clean_stack": {"Hf108": 0.0, "Hf84": 0.12, "Hf88": 0.01}, "spin_on_the_near_atoms_muB": 0.0, "shift_of_the_oxide's_bands_eV_by_distance_from_that_interface": {"5 Å": 0.06, "8 Å": 0.04, "11 Å": 0.03, "14 Å": 0.03, "17 Å": 0.02}}, "LAK": {"oxide_edges_nearest_the_defect_in_the_clean_stack_eV": {"valence": -3.35, "conduction": 1.46}, "those_edges_as_the_layer_of_defects_shifts_them_eV": {"valence": -3.3, "conduction": 1.51}, "peaks_that_it_adds_in_that_gap": "none found", "bader_electrons_gained_by_the_electrode": -1.0, "bader_charges": {"O256": -1.37, "Hf108": 2.78, "Hf88": 2.76, "Hf84": 2.75}, "their_changes_from_the_clean_stack": {"Hf108": 0.0, "Hf88": 0.01, "Hf84": 0.12}, "spin_on_the_near_atoms_muB": 0.0, "shift_of_the_oxide's_bands_eV_by_distance_from_that_interface": {"5 Å": 0.05, "8 Å": 0.03, "11 Å": 0.01, "14 Å": 0.01, "17 Å": 0.01}}, "r²SCAN": {"oxide_edges_nearest_the_defect_in_the_clean_stack_eV": {"valence": -3.28, "conduction": 1.31}, "those_edges_as_the_layer_of_defects_shifts_them_eV": {"valence": -3.23, "conduction": 1.36}, "peaks_that_it_adds_in_that_gap": "none found", "bader_electrons_gained_by_the_electrode": -0.96, "bader_charges": {"O256": -1.34, "Hf108": 2.73, "Hf88": 2.71, "Hf84": 2.69}, "their_changes_from_the_clean_stack": {"Hf108": 0.0, "Hf88": 0.01, "Hf84": 0.12}, "spin_on_the_near_atoms_muB": 0.0, "shift_of_the_oxide's_bands_eV_by_distance_from_that_interface": {"5 Å": 0.04, "8 Å": 0.02, "11 Å": 0.01, "14 Å": 0.01, "17 Å": 0.01}}}, "run_times": ["search of the defect's forms with the learned potential PET-MAD (256 atoms): 247 s on 16 vCPUs (AMD EPYC).", "relaxation with r²SCAN (255 atoms): 154 s on 16 vCPUs (AMD EPYC).", "single point with r²SCAN, 5 runs (255 to 256 atoms): 282 to 1,453 s each on 32 vCPUs (AMD EPYC, Intel Xeon).", "relaxation with r²SCAN, 5 runs (256 atoms): 385 to 636 s each on 32 vCPUs (AMD EPYC, Intel Xeon).", "relaxations with a learned potential, and not DFT (256 atoms): 8 s on one shared H100.", "single point with HSE06, 2 runs (255 to 256 atoms): 253 to 301 s each on one H100.", "relaxation with HSE06 (255 atoms): 40 s on one H200.", "single point with HSE06 (255 atoms): 215 s on one H200.", "relaxation with HSE06, 2 runs (256 atoms): 51 to 61 s each on one H100.", "single point with LAK, 3 runs (255 to 256 atoms): 1,431 to 3,812 s each on 32 vCPUs (AMD EPYC, Intel Xeon)."]}